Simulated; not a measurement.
{"series": "Loss of SiH3 from Si(SiH3)Z3 as a radical, in the gas", "what_changes": "the ligand Z, which stays", "about": "These values are gathered from the members' own records, and the series may have further members that aren't given here. A pair of members is compared in the methods that have both. The methods disagree on it if two put it in opposite orders, each by more than any stated margin, and it's otherwise too close to tell if one is within that margin. Signs are counted likewise. A percentage is null where the mean size is within the margin. Agreement between methods doesn't show that they're right.", "quantities": [{"quantity": "the reaction's enthalpy at 298 K, in kJ/mol", "methods_and_checks": ["Single points, in Gaussian bases, on PBE0-D3(BJ) structures, with shared vibrational and spin–orbit terms. CCSD(T) is in a triple-zeta basis, with MP2's correction to quadruple zeta. A member may never have been made. The check that follows covers only the members that are marked as within it. On 36 measured main-group bond enthalpies (nearly all to H, halogens or alkyls, and none of them to Ga or In), ωB97M-V is off by a mean of 10 kJ/mol (3.1%), and passes the marks that were set beforehand."], "members": [{"member": "SiH3(SiH3) (Z = H)", "note": "It's within the check.", "ωB97M-V": 323.8, "PBE0-D3(BJ)": 311.1, "r²SCAN-D4": 297.2, "ωB97M(2)": 321.1, "CCSD(T)": 317.1}, {"member": "SiMe3(SiH3) (Z = Me)", "note": "It's within the check.", "ωB97M-V": 333.3, "PBE0-D3(BJ)": 317.0, "r²SCAN-D4": 303.3, "ωB97M(2)": 329.4, "CCSD(T)": 325.8}, {"member": "Si(SiH3)4 (Z = SiH3, silyl)", "note": "It's within the check.", "ωB97M-V": 309.2, "PBE0-D3(BJ)": 298.6, "r²SCAN-D4": 283.1, "ωB97M(2)": 309.0, "CCSD(T)": 303.7}, {"member": "Si(SiH3)F3 (Z = F)", "note": "It's within the check.", "ωB97M-V": 351.8, "PBE0-D3(BJ)": 334.4, "r²SCAN-D4": 320.5, "ωB97M(2)": 345.6, "CCSD(T)": 345.3}, {"member": "Si(SiH3)Cl3 (Z = Cl)", "note": "It's within the check.", "ωB97M-V": 328.2, "PBE0-D3(BJ)": 312.6, "r²SCAN-D4": 296.7, "ωB97M(2)": 326.7, "CCSD(T)": 323.6}, {"member": "Si(SiH3)(NMe2)3 (Z = NMe2, dimethylamido)", "note": "It's within the check.", "ωB97M-V": 331.3, "PBE0-D3(BJ)": 313.5, "r²SCAN-D4": 295.9, "ωB97M(2)": 325.8, "CCSD(T)": 322.8}, {"member": "Si(SiH3)(OMe)3 (Z = OMe, methoxo)", "note": "It's within the check.", "ωB97M-V": 340.7, "PBE0-D3(BJ)": 322.9, "r²SCAN-D4": 307.1, "ωB97M(2)": 335.7, "CCSD(T)": 334.4}], "agreement": {"margin": 4.0, "all methods": {"on_each_member's_sign": {"agree": 7, "disagree": 0}, "on_each_pair's_order": {"agree": 15, "disagree": 0, "too_close_to_tell": 6}}, "PBE0-D3(BJ) against ωB97M-V": {"on_each_member's_sign": {"agree": 7, "disagree": 0}, "on_each_pair's_order": {"agree": 17, "disagree": 0, "too_close_to_tell": 4}, "mean_difference": -15.5, "mean_absolute_difference_as_percent_of_the_mean_size": 4.7, "mean_absolute_difference_in_changes_between_members_as_percent_of_their_mean_size": 20.2}, "r²SCAN-D4 against ωB97M-V": {"on_each_member's_sign": {"agree": 7, "disagree": 0}, "on_each_pair's_order": {"agree": 16, "disagree": 0, "too_close_to_tell": 5}, "mean_difference": -30.6, "mean_absolute_difference_as_percent_of_the_mean_size": 9.3, "mean_absolute_difference_in_changes_between_members_as_percent_of_their_mean_size": 26.0}, "ωB97M(2) against ωB97M-V": {"on_each_member's_sign": {"agree": 7, "disagree": 0}, "on_each_pair's_order": {"agree": 18, "disagree": 0, "too_close_to_tell": 3}, "mean_difference": -3.57, "mean_absolute_difference_as_percent_of_the_mean_size": 1.1, "mean_absolute_difference_in_changes_between_members_as_percent_of_their_mean_size": 17.0}, "CCSD(T) against ωB97M-V": {"on_each_member's_sign": {"agree": 7, "disagree": 0}, "on_each_pair's_order": {"agree": 18, "disagree": 0, "too_close_to_tell": 3}, "mean_difference": -6.51, "mean_absolute_difference_as_percent_of_the_mean_size": 2.0, "mean_absolute_difference_in_changes_between_members_as_percent_of_their_mean_size": 9.7}}}, {"quantity": "the length of the bond that breaks, in Å", "methods_and_checks": ["Relaxed in PBE0-D3(BJ), in the DFT code. On 33 measured gas-phase bond lengths, PBE0-D3(BJ) is off by a mean of 0.009 Å (0.5%), and passes the marks that were set beforehand."], "members": [{"member": "SiH3(SiH3) (Z = H)", "PBE0-D3(BJ)": 2.338}, {"member": "SiMe3(SiH3) (Z = Me)", "PBE0-D3(BJ)": 2.347}, {"member": "Si(SiH3)4 (Z = SiH3, silyl)", "PBE0-D3(BJ)": 2.336}, {"member": "Si(SiH3)F3 (Z = F)", "PBE0-D3(BJ)": 2.328}, {"member": "Si(SiH3)Cl3 (Z = Cl)", "PBE0-D3(BJ)": 2.33}, {"member": "Si(SiH3)(NMe2)3 (Z = NMe2, dimethylamido)", "PBE0-D3(BJ)": 2.357}, {"member": "Si(SiH3)(OMe)3 (Z = OMe, methoxo)", "PBE0-D3(BJ)": 2.338}]}]}